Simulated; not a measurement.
{"formula": "C8H11NO7", "space_group": "P-1", "property": "electric field gradients and quadrupole couplings", "method": {"name": "r²SCAN+rVV10", "program": "dft", "known_error": "In our tests on 74 crystals, 83 quadrupole couplings of various elements lay typically 10% from the measured ones, and within 25% four times in five, though small ones can be far off."}, "notes": ["The gradients are for atoms at rest. Vzz is the tensor's principal value of largest size. A coupling is the size of eQVzz/h, for the isotope's tabulated quadrupole moment Q (Stone, IAEA, INDC(NDS)-0833, 2021). A site's number counts its element's sites in the structure's order.", "Our tests had no ²H, and no ¹⁴N in a molecule. Where water or a CH₃, NH₃ or NH₄ group turns, a measured coupling is an average, and can be far smaller.", "The remaining notes are on the crystal's structure and ground state.", "The gap in r²SCAN+rVV10 is typically 20 to 30% too narrow, by our tests."], "caution": "Some of these results are doubtful; see the notes after them.", "values": {"sites": {"C1": {"Vzz_1e21_V_per_m2": 3.54, "asymmetry": 0.71}, "C2": {"Vzz_1e21_V_per_m2": 1.52, "asymmetry": 0.7}, "C3": {"Vzz_1e21_V_per_m2": 2.29, "asymmetry": 0.02}, "C4": {"Vzz_1e21_V_per_m2": -3.23, "asymmetry": 0.23}, "C5": {"Vzz_1e21_V_per_m2": -3.11, "asymmetry": 0.11}, "C6": {"Vzz_1e21_V_per_m2": 2.21, "asymmetry": 0.02}, "C7": {"Vzz_1e21_V_per_m2": 1.63, "asymmetry": 0.43}, "C8": {"Vzz_1e21_V_per_m2": 3.63, "asymmetry": 0.38}, "H1": {"Vzz_1e21_V_per_m2": 3.07, "asymmetry": 0.02, "isotope": "2H", "quadrupole_coupling_size_MHz": 0.212, "highest_NQR_line_MHz": 0.16}, "H2": {"Vzz_1e21_V_per_m2": 2.88, "asymmetry": 0.07, "isotope": "2H", "quadrupole_coupling_size_MHz": 0.199, "highest_NQR_line_MHz": 0.153}, "H3": {"Vzz_1e21_V_per_m2": 2.77, "asymmetry": 0.0, "isotope": "2H", "quadrupole_coupling_size_MHz": 0.191, "highest_NQR_line_MHz": 0.144}, "H4": {"Vzz_1e21_V_per_m2": 2.72, "asymmetry": 0.03, "isotope": "2H", "quadrupole_coupling_size_MHz": 0.188, "highest_NQR_line_MHz": 0.142}, "H5": {"Vzz_1e21_V_per_m2": 2.62, "asymmetry": 0.02, "isotope": "2H", "quadrupole_coupling_size_MHz": 0.181, "highest_NQR_line_MHz": 0.137}, "H6": {"Vzz_1e21_V_per_m2": 1.18, "asymmetry": 0.28, "isotope": "2H", "quadrupole_coupling_size_MHz": 0.082, "highest_NQR_line_MHz": 0.067}, "H7": {"Vzz_1e21_V_per_m2": 2.66, "asymmetry": 0.18, "isotope": "2H", "quadrupole_coupling_size_MHz": 0.184, "highest_NQR_line_MHz": 0.147}, "H8": {"Vzz_1e21_V_per_m2": 4.19, "asymmetry": 0.1, "isotope": "2H", "quadrupole_coupling_size_MHz": 0.29, "highest_NQR_line_MHz": 0.225}, "H9": {"Vzz_1e21_V_per_m2": 2.6, "asymmetry": 0.19, "isotope": "2H", "quadrupole_coupling_size_MHz": 0.18, "highest_NQR_line_MHz": 0.143}, "H10": {"Vzz_1e21_V_per_m2": 3.81, "asymmetry": 0.13, "isotope": "2H", "quadrupole_coupling_size_MHz": 0.263, "highest_NQR_line_MHz": 0.206}, "H11": {"Vzz_1e21_V_per_m2": 2.91, "asymmetry": 0.07, "isotope": "2H", "quadrupole_coupling_size_MHz": 0.201, "highest_NQR_line_MHz": 0.154}, "O1": {"Vzz_1e21_V_per_m2": -13.2, "asymmetry": 0.35, "isotope": "17O", "quadrupole_coupling_size_MHz": 8.2, "highest_NQR_line_MHz": 2.4}, "O2": {"Vzz_1e21_V_per_m2": 11.8, "asymmetry": 0.05, "isotope": "17O", "quadrupole_coupling_size_MHz": 7.31, "highest_NQR_line_MHz": 2.19}, "O3": {"Vzz_1e21_V_per_m2": 13.8, "asymmetry": 0.72, "isotope": "17O", "quadrupole_coupling_size_MHz": 8.57, "highest_NQR_line_MHz": 2.37}, "O4": {"Vzz_1e21_V_per_m2": -15.1, "asymmetry": 0.76, "isotope": "17O", "quadrupole_coupling_size_MHz": 9.34, "highest_NQR_line_MHz": 2.57}, "O5": {"Vzz_1e21_V_per_m2": 14.0, "asymmetry": 0.6, "isotope": "17O", "quadrupole_coupling_size_MHz": 8.68, "highest_NQR_line_MHz": 2.45}, "O6": {"Vzz_1e21_V_per_m2": 10.3, "asymmetry": 0.96, "isotope": "17O", "quadrupole_coupling_size_MHz": 6.39, "highest_NQR_line_MHz": 1.7}, "O7": {"Vzz_1e21_V_per_m2": -12.3, "asymmetry": 0.57, "isotope": "17O", "quadrupole_coupling_size_MHz": 7.6, "highest_NQR_line_MHz": 2.16}, "N": {"Vzz_1e21_V_per_m2": 0.35, "asymmetry": 0.94, "Vzz_axis": "towards a neighbouring H", "isotope": "14N", "quadrupole_coupling_size_MHz": 0.174, "highest_NQR_line_MHz": 0.171}}}, "structure": {"cell": {"a": 6.582, "b": 8.942, "c": 9.278, "alpha": 100.55, "beta": 109.94, "gamma": 112.3}, "sites": [["C", "2i", 0.0403, 0.2101, 0.3066], ["C", "2i", 0.175, 0.3838, 0.4347], ["C", "2i", 0.1869, 0.5286, 0.395], ["C", "2i", 0.2908, 0.4024, 0.6004], ["C", "2i", 0.3095, 0.6914, 0.5167], ["C", "2i", 0.4136, 0.5642, 0.7219], ["C", "2i", 0.4265, 0.7096, 0.6826], ["C", "2i", 0.4343, 0.1168, 0.1861], ["H", "2i", 0.0861, 0.238, 0.7687], ["H", "2i", 0.1008, 0.5144, 0.2673], ["H", "2i", 0.1284, 0.8157, 0.165], ["H", "2i", 0.123, 0.3844, 0.9327], ["H", "2i", 0.1511, 0.2063, 0.9456], ["H", "2i", 0.1805, 0.9315, 0.9255], ["H", "2i", 0.1931, 0.1626, 0.5396], ["H", "2i", 0.3005, 0.7067, 0.0042], ["H", "2i", 0.4075, 0.9289, 0.5782], ["H", "2i", 0.4387, 0.6815, 0.1607], ["H", "2i", 0.4979, 0.5772, 0.8492], ["O", "2i", 0.0421, 0.0824, 0.3404], ["O", "2i", 0.0808, 0.8004, 0.843], ["O", "2i", 0.2828, 0.2641, 0.6448], ["O", "2i", 0.2991, 0.6191, 0.0519], ["O", "2i", 0.3112, 0.8269, 0.4726], ["O", "2i", 0.3126, 0.1032, 0.0399], ["O", "2i", 0.4391, 0.9893, 0.224], ["N", "2i", 0.0574, 0.2549, 0.8709]], "relaxed_in": "r²SCAN+rVV10", "starting_structure": "a measured one from the Crystallography Open Database"}, "ground_state": {"method": "r²SCAN+rVV10", "program": "dft", "energy_above_hull_meV_per_atom": 108, "magnetic_order": "none"}, "notes_on_the_results": {"notes": ["By Löwdin's projections, N's p orbital along the axis of Vzz holds 1.40 electrons, and the two across it 1.42 each on average. These counts move charge from anions to cations, so they compare only between sites with like neighbours, and to about 0.03 electron. In our tests an imbalance of under 0.2 electron followed the gradient poorly.", "Where the asymmetry is near 1, Vzz's sign and axis say little."]}, "run_times": {"this_property": ["r²SCAN+rVV10 single point with electric field gradients (54 atoms, 100 k-points): 19 s on 16 vCPUs (AMD EPYC).", "r²SCAN+rVV10 single point (54 atoms, 100 k-points): 39 s on 16 vCPUs (AMD EPYC).", "Together these used 15 vCPU-minutes."]}}